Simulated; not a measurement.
{"step": "Al–O + H₂ → Al–H + H–O", "site": "one of the stack's own Al–O bonds", "place": "1.9 Å into the amorphous Al₂O₃ from interface 1, amorphous InGa₃Zn₂O₈ under amorphous Al₂O₃", "stack": "amorphous Al₂O₃ on amorphous InGa₃Zn₂O₈", "series": ["the step X–Y + H₂ → X–H + H–Y (X and Y are the bond's own atoms), at the bonds of one interface in a stack of amorphous Al₂O₃ on amorphous InGa₃Zn₂O₈, at interface 1, amorphous InGa₃Zn₂O₈ under amorphous Al₂O₃"], "model": "The clean cell has 270 atoms and is 11.0 × 11.0 Å in the plane. It repeats 14 Å of amorphous InGa₃Zn₂O₈ and 11 Å of amorphous Al₂O₃, with no vacuum. The periodic stack has 14 Å of amorphous InGa₃Zn₂O₈ and 11 Å of amorphous Al₂O₃, with two abrupt interfaces and no hydrogen. Both glasses were melted and quenched together, with walls to keep their cations from mixing, on the learned potential NEP89, and then annealed on the learned potential PET-MAD, while a restraint kept the layers from polarising along the normal. This one was chosen from 8 that r²SCAN relaxed, by their energies, gaps, built-in fields and odd coordinations. It was quenched as InGaZnO₄, and Ga then replaced half of the In, evenly in depth and on the sites with fewer neighbours. r²SCAN aged it by keeping whichever of 1022 local disturbances lowered it, and relaxed its atoms and its period at a fixed area. The glass rearranged on that replacement, with atoms moving by up to 2.2 Å, so a site may have other neighbours than in the InGaZnO₄ stack. It is one model of many possible local structures.", "method": "Plane-wave PAW DFT in our DFT code, with waves that fade out about a cutoff of 510 eV and end at 561, the one k-point (¼, ¼, ¼) and 0.01 eV of Gaussian smearing. A model of springs sketched routes for this step, with its possible partners and the sides from which they meet. PET-MAD and another learned potential followed those, and proposed 2 routes. The meta-GGA r²SCAN took a single point at each one's top, and relaxed the ends of each, with all atoms free in a fixed lattice. It ran a climbing-image nudged elastic band of five inner images on 1 of them. The screened hybrid HSE06 then relaxed that route's ends and band again. The values in the double range-separated hybrid HISS are single points on HSE06's structures. The values in r²SCAN+rVV10 and the GGA RPBE are single points on r²SCAN's structures. The periodic images of each stage's fitted dipole are removed by this study's own model of layered dielectrics. Every functional's start, top and end were solved with a search for lower electronic states. This is one step at one site of one model, and another mechanism can be lower. The energies have no vibrations, tunnelling or temperature.", "known_errors": "Against 10 measured activation energies of H₂'s reaction with dangling bonds and of the H's loss, with zero-point terms, HSE06 was 0.35 eV off on average (16% of their size). That missed our marks, but beat predicting no change between like cases. The others' mean misses were: HISS 0.36 eV (17%), r²SCAN 0.39 eV (18%). At the Si and Ge of a channel, its barriers counted from H₂ in the gas were on average 0.33 eV too low (21%), and its energies to free an H atom 0.48 eV too high (18%). Some of the measured barriers count from H₂ dissolved in the oxide, which could move that first error by 0.1 eV (6%) either way. Those are all in Si, SiGe, SiC or SiO₂, and no other material's, passivant's or step's energy was checked. In 162 cases drawn at random, a wider search from another seed found a top over 0.1 eV lower in r²SCAN for 11, by up to 1.05 eV (65% of its barrier). In 124 cases, VASP's r²SCAN barrier on the same structures differed by 0.01 eV on average (0.9%).", "notes": ["In r²SCAN the step between the relaxed ends differs from its name, as H271–H272 is bonded at both ends.", "In r²SCAN the end lies under 0.03 eV below the top, and so is hardly a minimum.", "The two paths differ in whether O82–Al149, H271–H272, O61–Al164, O82–Al176, Al167–O200 and Al168–O250 change, so some of the functionals' spread may come from that."], "conventions": "The reaction energy is the end's less the start's. Each is this route's own local minimum, with the reactants or the products side by side, and their lowest form can lie well under it. Atoms keep their numbers in the clean stack, but for added ones and the site's own H, which follow those, and z runs across the layers. Each near atom is given in one periodic image, so a bond may cross the cell's edge. An IAO charge is an atom's charge in our DFT code's intrinsic atomic orbitals.", "bonds_in_HSE06": {"broken": ["O82–Al149", "Al172–O229", "Al184–O200", "H271–H272"], "formed": ["Ga3–O103", "O61–Al164", "O82–Al176", "Al167–O200", "Al168–O250", "Al172–H271", "O229–H272"]}, "barrier_eV": {"HSE06": 0.84, "HISS": 0.9, "r²SCAN": 0.87, "r²SCAN+rVV10": 0.87, "RPBE": 0.92}, "reverse_barrier_eV": {"HSE06": 0.12, "HISS": 0.13, "r²SCAN": 0.03, "r²SCAN+rVV10": 0.02, "RPBE": 0.02}, "reaction_energy_eV": {"HSE06": 0.73, "HISS": 0.77, "r²SCAN": 0.84, "r²SCAN+rVV10": 0.85, "RPBE": 0.9}, "eV over the neutral site alone and H₂ in the gas": {"start": {"HSE06": 1.71, "HISS": 1.69, "r²SCAN": 1.65, "r²SCAN+rVV10": 1.54, "RPBE": 2.07}, "top": {"HSE06": 2.55, "HISS": 2.59, "r²SCAN": 2.52, "r²SCAN+rVV10": 2.41, "RPBE": 2.99}, "end": {"HSE06": 2.43, "HISS": 2.46, "r²SCAN": 2.49, "r²SCAN+rVV10": 2.39, "RPBE": 2.97}}, "agreement_of_the_functionals": {"spread_of_the_barrier": "0.08 eV, or 10% of HSE06's barrier", "all_give_the_reaction_energy_one_sign": true}, "paths": {"HSE06": {"distance_along_it_angstrom": [0.0, 0.19, 1.01, 1.63, 2.26, 2.91, 3.61], "uncorrected_energy_eV": [0.0, 0.0, 0.22, 0.63, 0.84, 0.76, 0.73], "lengths_angstrom": {"Ga3–O103": [2.64, 2.53, 2.31, 2.29, 2.3, 2.28, 2.2], "O61–Al164": [3.05, 3.05, 2.98, 2.87, 2.68, 2.46, 2.21], "O82–Al149": [2.11, 2.12, 2.44, 2.49, 2.51, 2.53, 2.55], "O82–Al176": [2.54, 2.53, 2.17, 2.11, 2.08, 2.04, 2.01], "Al167–O200": [2.73, 2.73, 2.72, 2.68, 2.61, 2.43, 2.24], "Al168–O250": [2.66, 2.67, 2.66, 2.7, 2.69, 2.55, 2.28], "Al172–O229": [2.17, 2.2, 2.62, 2.8, 2.89, 2.94, 2.94], "Al172–H271": [3.05, 3.05, 2.86, 2.53, 2.11, 1.78, 1.78], "Al184–O200": [2.06, 2.06, 2.11, 2.18, 2.31, 2.55, 2.75], "O229–H272": [1.87, 1.86, 1.66, 1.32, 1.07, 1.02, 1.01], "H271–H272": [0.75, 0.75, 0.75, 0.84, 1.04, 1.08, 1.12]}}, "r²SCAN": {"distance_along_it_angstrom": [0.0, 0.45, 0.83, 1.34, 1.72, 2.2, 2.86], "uncorrected_energy_eV": [0.0, 0.04, 0.17, 0.48, 0.72, 0.87, 0.84], "lengths_angstrom": {"Ga3–O103": [2.66, 2.56, 2.52, 2.51, 2.51, 2.42, 2.26], "Al172–O229": [2.19, 2.44, 2.66, 2.84, 2.92, 2.93, 2.96], "Al172–H271": [3.06, 3.0, 2.85, 2.52, 2.25, 1.97, 1.78], "Al184–O200": [2.06, 2.06, 2.08, 2.12, 2.16, 2.22, 2.39], "O229–H272": [1.88, 1.81, 1.7, 1.51, 1.39, 1.15, 1.06], "H271–H272": [0.74, 0.74, 0.75, 0.76, 0.79, 0.94, 1.03]}}}, "hydrogen's_vibrations_in_r²SCAN": {"moving_atoms_with_all_others_held": ["H271", "H272"], "harmonic_modes_per_cm": {"start": [487, 734, 803, 1056, 1240, 4303], "top": [572, 821, 1153, 1203, 1510, 2281], "end": [614, 946, 1160, 1445, 1934, 2076], "H₂ in the gas": [4437]}, "note": "The top's unstable mode needs atoms that are held here, so it isn't among these, and the top's zero-point term keeps a mode too many.", "zero_point_energy_to_add_eV": {"barrier": {"H": -0.067, "D": -0.047}, "top_over_H₂_in_the_gas": {"H": 0.19, "D": 0.14}, "reverse_barrier": {"H": -0.039, "D": -0.028}, "reaction_energy": {"H": -0.028, "D": -0.02}}}, "rates": {"about": "Estimates as (kT/h) exp(−barrier/kT), with any zero-point term above, and with no entropy or tunnelling. They are for atoms that already lie as at that end, so the supply of a reactant isn't in them. A barrier under 0.15 eV has none, nor has a path with no top between its ends, or an end that is held or that lies over a dip. The isotope ratio is from the harmonic partition functions of the modes above. An error of 0.1 eV is a factor of 18 at 125 °C, and of 6 at 400 °C.", "forward at 125 °C": {"log10_per_second": {"HSE06": 3.1, "HISS": 2.4, "r²SCAN": 2.8, "r²SCAN+rVV10": 2.8, "RPBE": 2.1}, "spread_in_decades": 1.0, "rate_over_that_with_D_for_every_moving_H": 2.0}, "forward at 400 °C": {"log10_per_second": {"HSE06": 7.4, "HISS": 6.9, "r²SCAN": 7.1, "r²SCAN+rVV10": 7.1, "RPBE": 6.8}, "spread_in_decades": 0.6, "rate_over_that_with_D_for_every_moving_H": 1.6}}, "electrons_in_HSE06": {"gap of amorphous InGa₃Zn₂O₈, eV": 2.86, "start": {"iao_charges": {"H271": 0.05, "H272": 0.06, "Al172": 1.25, "O229": -0.85}}, "top": {"iao_charges": {"H271": -0.28, "H272": 0.29, "Al172": 1.26, "O229": -0.78}, "localised orbitals over the valence edge of amorphous InGa₃Zn₂O₈": [{"eV": 0.92, "spin": "both", "filling": 1.0, "largest_shares": {"H271": 0.33, "O61": 0.15, "O229": 0.13, "H272": 0.07}}]}, "end": {"iao_charges": {"H271": -0.28, "H272": 0.33, "Al172": 1.21, "O229": -0.76}, "localised orbitals over the valence edge of amorphous InGa₃Zn₂O₈": [{"eV": 0.58, "spin": "both", "filling": 1.0, "largest_shares": {"H271": 0.3, "O61": 0.19, "O133": 0.1, "O229": 0.09}}]}}, "ends_in_HSE06": {"start": [{"atom": "H271", "bonds_angstrom": {"H272": 0.745}}, {"atom": "H272", "bonds_angstrom": {"H271": 0.745}}, {"atom": "Al172", "bonds_angstrom": {"O61": 1.787, "O204": 1.795, "O82": 1.888, "O221": 1.928, "O240": 1.991, "O229": 2.169}}, {"atom": "O229", "bonds_angstrom": {"Al171": 1.824, "Ga25": 2.008, "Al172": 2.169}, "bond_angles_degrees": [96.5, 114.1, 129.2]}], "end": [{"atom": "H271", "bonds_angstrom": {"Al172": 1.777, "Al168": 1.803}, "bond_angles_degrees": [107.7]}, {"atom": "H272", "bonds_angstrom": {"O229": 1.014}}, {"atom": "Al172", "bonds_angstrom": {"H271": 1.777, "O204": 1.8, "O61": 1.848, "O240": 1.863, "O82": 1.921, "O221": 1.982}}, {"atom": "O229", "bonds_angstrom": {"H272": 1.014, "Al171": 1.846, "Ga25": 1.904}, "bond_angles_degrees": [103.7, 121.3, 131.3]}]}, "near_atoms_in_HSE06_angstrom": {"start": {"H272": [0.47, -0.73, -0.62], "H271": [0.34, -1.23, -1.15], "O229": [-0.49, 0.62, 0.24], "Ga25": [-1.59, -0.36, -1.12], "Al172": [1.58, 1.24, 0.14], "O204": [1.36, 1.42, -1.63], "Al171": [-1.17, 2.25, 0.71], "Al168": [2.1, -1.86, -0.55], "O133": [0.78, -2.78, 0.34], "O61": [2.35, -0.36, 0.37], "O221": [1.65, 1.27, 2.07], "Al188": [0.03, 0.49, 2.81], "O225": [-1.33, -2.34, -1.24], "O117": [-0.66, -0.27, -2.88], "Ga8": [1.15, 0.16, -2.88], "O82": [0.9, 2.99, 0.15], "O122": [-2.93, -0.93, 0.22], "O220": [-1.53, -0.5, 2.78], "O134": [-1.45, 2.73, -1.08], "O228": [-0.57, 2.17, 2.51], "O200": [1.0, -1.1, 2.86], "O83": [2.17, -1.29, -2.21], "Al149": [0.18, 2.74, -1.82], "Al183": [-2.95, -0.11, 1.79], "O205": [-2.86, 1.56, 1.3], "Al184": [2.78, -0.3, 2.22], "O240": [3.34, 2.11, -0.17], "Al176": [1.29, 3.03, 2.66], "O250": [2.98, -2.13, 1.95], "Al167": [-1.43, -2.06, 3.64], "Al153": [2.58, 3.84, 0.17], "Al164": [4.85, 1.37, 0.48], "O103": [2.12, -5.42, -5.05], "Ga3": [4.44, 5.04, -3.93]}, "top, those over 0.1 Å from the start": {"H272": [0.0, 0.0, 0.0], "H271": [0.78, -0.48, -0.48], "O229": [-0.92, 0.49, 0.2], "Ga25": [-1.77, -0.47, -1.26], "Al172": [1.88, 1.22, 0.11], "Al168": [2.03, -1.72, -0.5], "O133": [0.73, -2.69, 0.38], "O61": [2.81, -0.31, 0.34], "O221": [1.66, 1.12, 2.04], "O82": [1.0, 2.9, 0.4], "O122": [-3.04, -0.99, 0.17], "O200": [0.91, -1.17, 2.94], "Al149": [0.11, 2.72, -1.93], "Al184": [2.92, -0.28, 2.23], "O240": [3.42, 2.17, -0.21], "Al176": [1.25, 3.01, 2.47], "O103": [2.27, -5.42, -4.98], "Ga3": [4.3, 5.11, -4.01]}, "end, those over 0.1 Å from the start": {"H272": [-0.05, 0.09, 0.15], "H271": [1.0, -0.32, 0.17], "O229": [-0.97, 0.51, 0.07], "Ga25": [-1.81, -0.5, -1.31], "Al172": [1.88, 1.22, 0.12], "O204": [1.25, 1.47, -1.55], "Al171": [-1.3, 2.21, 0.71], "Al168": [2.14, -1.63, -0.32], "O133": [0.69, -2.64, 0.34], "O61": [3.14, -0.12, 0.3], "O221": [1.69, 1.08, 2.09], "Al188": [0.04, 0.44, 2.9], "Ga8": [1.06, 0.17, -2.81], "O82": [1.0, 2.9, 0.45], "O122": [-3.05, -1.01, 0.17], "O228": [-0.56, 2.09, 2.44], "O200": [0.71, -1.28, 3.04], "O83": [2.05, -1.19, -2.02], "Al149": [0.08, 2.72, -1.92], "Al184": [3.06, -0.14, 2.21], "O240": [3.39, 2.25, -0.26], "Al176": [1.23, 3.02, 2.44], "O250": [2.78, -1.96, 1.84], "Al167": [-1.33, -2.01, 3.62], "O103": [2.3, -5.42, -4.94], "Ga3": [4.25, 5.13, -4.02]}}, "run_times": ["r²SCAN relaxation in our DFT code (270 atoms): 85 s on 16 vCPUs (AMD EPYC).", "r²SCAN single point with a search for lower states in our DFT code, 4 runs (270 to 272 atoms): 137 to 211 s each on 16 vCPUs (AMD EPYC).", "sketches of the reaction's routes from a model of springs: 4 s on 2 vCPUs (AMD EPYC).", "searches for saddles and their ends with a learned potential, and not DFT (272 atoms): 21 s on one shared H100.", "r²SCAN single point in our DFT code, 2 runs (272 atoms): 39 to 63 s each on 16 vCPUs (AMD EPYC).", "r²SCAN relaxation of a reaction's end in our DFT code, 4 runs (272 atoms): 92 to 196 s each on 16 vCPUs (AMD EPYC).", "search of the reaction's routes with the learned potential PET-MAD (272 atoms): 1,659 s on 16 vCPUs (AMD EPYC).", "r²SCAN elastic band in our DFT code (272 atoms): 1,107 s on 16 vCPUs (AMD EPYC).", "HSE06 relaxation in our DFT code (270 atoms): 25 s on one H200.", "HSE06 single point with a search for lower states in our DFT code (270 atoms): 588 s on 32 vCPUs (AMD EPYC).", "HSE06 relaxation of a reaction's end in our DFT code, 2 runs (272 atoms): 16 to 21 s each on one H100.", "HSE06 elastic band in our DFT code (272 atoms): 99 s on one H200.", "HSE06 single point with a search for lower states in our DFT code, 2 runs (272 atoms): 39 to 43 s each on one H100.", "HSE06 single point with a search for lower states in our DFT code (272 atoms): 38 s on one H200.", "HISS single point with a search for lower states in our DFT code, 2 runs (272 atoms): 55 to 57 s each on one H100.", "HISS single point with a search for lower states in our DFT code (270 atoms): 559 s on 32 vCPUs (AMD EPYC).", "HISS single point with a search for lower states in our DFT code (272 atoms): 67 s on one H200.", "RPBE single point with a search for lower states in our DFT code, 4 runs (270 to 272 atoms): 113 to 134 s each on 16 vCPUs (AMD EPYC).", "r²SCAN+rVV10 single point with a search for lower states in our DFT code, 4 runs (270 to 272 atoms): 151 to 165 s each on 16 vCPUs (AMD EPYC).", "r²SCAN displacements of hydrogen in our DFT code, 3 runs (272 atoms): 364 to 391 s each on 16 vCPUs (AMD EPYC)."]}